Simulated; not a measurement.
{"formula": "AcSeCl", "space_group": "Pnma", "property": "relaxed structure and formation energy", "method": {"name": "r²SCAN+rVV10", "program": "dft", "known_error": "On compounds with a large volume per atom in our tests, it missed measured formation enthalpies by 0.06 eV per atom and volumes by 1.7% on average."}, "notes": ["A learned potential took the relaxation's first steps, and DFT finished it. No distortion of lower symmetry was looked for, except any that an order of spins or orbitals brings, so the crystal may be unstable against one.", "The values with spin–orbit coupling rest on a further run, with no atom moved. All the others leave it out.", "The hull is built from a list of measured and predicted phases of these elements, in the same method. Most of those were relaxed by a learned potential and then loosely by DFT, which in a few left the potential's cell as it was.", "The formation energy is relative to fcc Ac, trigonal Se and Cl₂ molecules.", "Our list of phases has no other structure of this formula, so none was compared.", "Actinium has no stable isotope, so this crystal is radioactive.", "The gap in r²SCAN+rVV10 is typically 20 to 30% too narrow, by our tests.", "With spin–orbit coupling a gap in r²SCAN+rVV10 is usually too narrow, so it needn't be nearer the real one than the gap without."], "values": {"formation_energy_eV_per_atom": -2.693, "energy_above_hull_meV_per_atom": 0, "cohesive_energy_eV_per_atom": 5.31, "band_gap_eV": 2.07, "gap_is_direct": true, "least_direct_gap_eV": 2.07, "density_g_per_cm3": 6.92, "volume_Å3_per_atom": 27.32, "magnetic_order": "none", "formation_energy_with_spin_orbit_eV_per_atom": -2.686, "band_gap_with_spin_orbit_eV": 1.97, "least_direct_gap_with_spin_orbit_eV": 1.97, "dimensions_of_bonding": 3, "is_polar": false, "nearest_neighbours_Å": {"Ac–Cl": 3.02, "Ac–Se": 3.18}, "neighbours": {"Ac": "4 Cl (1 at 3.02, 2 at 3.03 and 1 at 3.14 Å) and 5 Se (2 at 3.18, 1 at 3.23 and 2 at 3.35 Å)", "Se": "5 Ac (2 at 3.18, 1 at 3.23 and 2 at 3.35 Å)", "Cl": "4 Ac (1 at 3.02, 2 at 3.03 and 1 at 3.14 Å)"}, "lowest_mixture_of_other_formulas": [{"formula": "Ac3Se4Cl", "space_group": "Pna2_1", "share_of_atoms": 0.667, "formation_energy_eV_per_atom": -2.484, "structure_is_by_analogy": true}, {"formula": "AcCl3", "space_group": "P6_3/m", "share_of_atoms": 0.333, "formation_energy_eV_per_atom": -2.962, "structure_is_from": "the Materials Project"}], "energy_above_that_mixture_meV_per_atom": -50}, "structure": {"cell": {"a": 7.815, "b": 4.492, "c": 9.34}, "sites": [["Ac", "4c", 0.2402, 0.25, 0.1303], ["Se", "4c", 0.0435, 0.25, 0.8261], ["Cl", "4c", 0.1325, 0.25, 0.4403]], "relaxed_in": "r²SCAN+rVV10", "before_relaxation": {"source": "a guess, made by putting other elements into another crystal's structure, and relaxing or resizing it with learned potentials", "space_group": "Pnma", "cell": {"a": 7.905, "b": 4.536, "c": 9.228}, "sites": [["Ac", "4c", 0.2427, 0.25, 0.1263], ["Se", "4c", 0.0386, 0.25, 0.8228], ["Cl", "4c", 0.1357, 0.25, 0.4386]]}}, "notes_on_the_results": {"notes": ["Through its 5 Se and 4 Cl, Ac shares faces with 4 Ac, edges with 8 Ac, and corners with 4 Ac.", "The relaxed crystal is itself among the listed phases, one built by analogy with a form of LaSeCl.", "No moments survive from a start with parallel spins.", "The band gap is direct, at Γ."]}, "run_times": {"relaxation_and_ground_state": ["The learned potential PET-MAD, first guess at the structure, which DFT may not use (12 atoms): 19 s on 4 vCPUs (Intel Xeon).", "r²SCAN+rVV10 single point, 3 runs (12 atoms): from 38 s (24 k-points) to 89 s (45 k-points, spin-polarised) on 4 vCPUs (Intel Xeon), summing to 3.2 min.", "r²SCAN+rVV10 relaxation (12 atoms, 45 k-points, 7 steps): 52 s on 16 vCPUs (Intel Xeon).", "r²SCAN+rVV10 single point with band energies (12 atoms, 45 k-points, bands at 67 k-points): 25 s on 16 vCPUs (Intel Xeon).", "r²SCAN+rVV10 single point with band energies (12 atoms, 45 k-points, bands at 4 k-points): 43 s on 4 vCPUs (Intel Xeon).", "r²SCAN+rVV10+SOC single point with band energies, 2 runs (12 atoms, 24 k-points): 2.0 min (bands at 11 k-points) and 9.3 min (with a search for the band edges over many further k-points) on 16 vCPUs (Intel Xeon).", "Together these used 3.6 vCPU-hours."]}}